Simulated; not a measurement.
{"title": "Later ligand exchange, on amorphous SiO₂ with 4.1 OH per nm²: first RuCp₂ binds at O–H and loses Cp as CpH; and in this step the grafted group loses Cp as CpH to another O–H", "sort": "later ligand exchange", "process": "Steps of this sort occur in a precursor's half-cycle of atomic layer deposition. These molecules and this surface are one of many combinations that were calculated for comparison, and need not be a working process.", "equation": "O–H* + O–Ru(C₅H₅)* → (O)₂Ru* + CpH", "notation": "A star marks what is bound to the surface. The atoms before a grafted atom count the surface's hydrogens that its ligands have taken, and it may be bonded to more. Cp is cyclopentadienyl.", "surface": "amorphous SiO₂ with 4.1 OH per nm², carrying the product of O–H* + RuCp₂ → O–Ru(C₅H₅)* + CpH. Its Ru atom is bonded to one O and one OH of the face's own", "molecules": ["RuCp₂, bis(cyclopentadienyl)ruthenium", "CpH, cyclopentadiene"], "series": [{"series": "on amorphous SiO₂ with 4.1 OH per nm²: first M(C₅H₅)₂ binds at O–H and loses Cp as CpH; and in this step the grafted group loses Cp as CpH to another O–H", "what_changes": "the central atom M", "here": "Ru"}], "method": {"slab": "The slab was cut from a glass that the learned potential PET-MAD-S 1.6 quenched from the melt, and that r²SCAN+rVV10 relaxed to zero stress. Its lower part is held, and the cut bonds there are capped with H or OH. That potential chose which silanols to condense, and annealed the top, and r²SCAN+rVV10 then chose among several forms. This is one patch of 1.5 nm² of one glass, whose sites differ from each other and from other patches'. It has strained small rings, and hollows about 5 Å deep. The first exchange was kept to silanols with another Si's within 3.2 Å, so that a second is in reach. For this record DFT relaxed all but the 34 held atoms of the slab's 111 (RuSi₂₉C₅H₁₆O₆₀), in a periodic cell of 12.05 by 12.04 Å at 91° (1.45 nm²) that is 25 Å high.", "dft": "Plane-wave PAW DFT in our DFT code, with a cutoff of 540 eV (around which the plane waves fade out), the Γ point alone, Gaussian smearing of 0.01 eV and a dipole correction. Each gas is one molecule in a box, at the same cutoff. Structures were converged on r²SCAN+rVV10's own forces, to 0.03 eV/Å unless a doubt says otherwise, by our optimiser, in which a learned potential only chooses the next point. Each energy is then a single point with a search for lower electronic states, magnetic ones included. The values in HSE06-D3(BJ), rev-vdW-DF2, RPBE and ωB97M-V are such single points on r²SCAN+rVV10's structures, and not those methods' own minima or saddles. RPBE has no dispersion term, so can put a state that dispersion binds, as it does a large adsorbed molecule, far too high.", "search": "Paths were searched with the potential PET-MAD (PET-MAD-S 1.6, learned from r²SCAN without spin), with D3(BJ) added. From 6 choices of reacting atoms it relaxed 213 poses with the bonds half made, tried to climb from 32 of them to saddles, and drove the bonds from 20 other starts, and found 29 paths, repeats included. The choices were of these sorts: at an OH bonded to one Ru and one Si, with that group's own hydrogen; at an OH bonded to one Si, with that group's own hydrogen; at an OH bonded to one Ru and one Si, with the proton of a neighbour, an OH bonded to one Si. A second learned potential made 183 further searches for saddles. The path that is given began as the second potential's proposal. 9 of the lowest paths were then tried in DFT. The record gives one that runs downhill from the gas if there is one, and otherwise the lowest, preferring those without side reactions. Each saddle has a negative curvature in DFT, and was followed down on both sides. A lower path, or another reaction altogether, may exist. For the product, DFT also began from a like step's form, with this step's elements put in and relaxed on a learned potential.", "clusters": "A value “on a cluster” is the slab's in ωB97M-V, plus the named method's less ωB97M-V's on C5H10O3RuSi, which is cut from each structure around the reacting atoms, with H on its 3 cut bonds. A gas is its own cluster. Those runs are our DFT code's, all-electron and scalar-relativistic, with the functionals in x2c-TZVPPall with added diffuse functions, and with no counterpoise correction. CCSD(T) is on restricted Hartree–Fock orbitals, with a frozen core and frozen natural orbitals, in x2c-TZVPPall, and MP2 adds the step to x2c-QZVPPall with diffuse functions, without extrapolating. Whatever the cluster leaves out, such as most of a molecule's binding by dispersion, stays the hybrid's. As a test of the cut, the change from r²SCAN+rVV10 to ωB97M-V in the barrier differs by 0.07 eV between cluster and slab, or 7% of that value.", "zero_point_terms": "They are harmonic, from the vibrations of 14 atoms at and around the reacting bonds, with all the others held. Each is for r²SCAN+rVV10's own states, and needn't suit a method whose value is between others.", "warnings": "The optimiser's points go through the program's interface for dynamics, which can warn of a trajectory's energy whenever the search jumps to an unrelated structure. A real change of electronic state at a given structure shows against its single point, and is then listed as a doubt."}, "known_errors": ["This sort of step missed our check against measurements. Against 4 measured apparent activation energies, of silanes with silica's OH and of water with Al–CH₃, with zero-point terms added, r²SCAN+rVV10 was off by 0.27 eV on average (31% of their mean size), and too low in 2. On the same structures the error was 0.26 eV (30%) in HSE06-D3(BJ), 0.28 eV (33%) in rev-vdW-DF2, 0.48 eV (56%) in RPBE. Of 5 differences over 0.3 eV between those cases, r²SCAN+rVV10 had the right sign in 3, and was off by 0.45 eV (55%) on average. One reference was measured in supercritical CO₂, and one is our slope through two measured rates. No barrier of a metal precursor, or on a nitride, was checked. As a rough test of energies, one molecule's ligand exchanges in r²SCAN+rVV10 released this share of a whole cycle's measured heat, which includes the film's condensation: 72% for Al₂O₃.", "In 97 random steps of this kind, searched with one potential, a second search with twice the tries found a path more than 0.1 eV lower, or one with no barrier, in 16, where barriers averaged 0.9 eV. Three slower ones hadn't ended, and neither search can find a mechanism that wasn't among its routes.", "On our structures, mostly of non-metals, VASP's single points repeated 133 of r²SCAN+rVV10's barriers to 0.008 eV on average (1% of their mean size), and 159 reaction energies to 0.012 eV (1%). A finer k-mesh moved such values by under 0.01 eV on average (under 1%), and by 0.17 eV at most.", "Energies are electronic ones, extrapolated to no smearing, with no zero-point, thermal or entropy terms and no spin–orbit coupling. They hold for this slab and coverage, and the slab's size wasn't varied for this case."], "doubts": ["Some of these results are doubtful; see the notes after them."], "reacting_bonds": {"site_and_mechanism": "at an OH bonded to one Si, with that group's own hydrogen", "bonds_to_form": ["H95–C102", "Ru101–O94"], "bonds_to_break": ["O94–H95"], "bonds_free_to_break_or_stay": ["Ru101–C102", "Ru101–C103", "Ru101–C104", "Ru101–C105", "Ru101–C106"]}, "outcome": "One saddle was found on the path. The path's largest rise is from the surface before the step to the products apart.", "values": [{"quantity": "barrier", "definition": "The energy of the saddle less that of the surface before the step.", "eV": {"r²SCAN+rVV10": 1.03, "CCSD(T) on a cluster": null, "HSE06-D3(BJ)": 1.27, "rev-vdW-DF2": 0.96, "RPBE": 1.23, "ωB97M-V": 1.36}, "agreement": "The slab's 4 methods with dispersion span 0.40 eV, or 39% of r²SCAN+rVV10's value.", "zero_point_term_to_add_eV": {"r²SCAN+rVV10": -0.11}}, {"quantity": "reverse barrier", "definition": "The energy of the saddle less that of the path's end.", "eV": {"r²SCAN+rVV10": 0.29, "CCSD(T) on a cluster": null, "HSE06-D3(BJ)": 0.3, "rev-vdW-DF2": 0.25, "RPBE": 0.27, "ωB97M-V": 0.32}, "agreement": "The slab's 4 methods with dispersion span 0.07 eV, or 24% of r²SCAN+rVV10's value.", "zero_point_term_to_add_eV": {"r²SCAN+rVV10": -0.07}}, {"quantity": "largest rise", "definition": "Each method's own largest rise from one state to a later one, between the reactants and the products, among the states that it calculated. In r²SCAN+rVV10 it's from the surface before the step to the products apart.", "eV": {"r²SCAN+rVV10": 3.63, "CCSD(T) on a cluster": null, "HSE06-D3(BJ)": 3.63, "rev-vdW-DF2": 4.05, "RPBE": 2.95, "ωB97M-V": 3.72}, "agreement": "The slab's 4 methods with dispersion span 0.42 eV, or 12% of r²SCAN+rVV10's value.", "zero_point_term_to_add_eV": {"r²SCAN+rVV10": -0.09}}, {"quantity": "reaction energy", "definition": "The energy of the products apart less that of the surface before the step. It's negative where the step releases energy. The surface after was relaxed from this path's end, and may not be in its lowest form.", "eV": {"r²SCAN+rVV10": 3.63, "CCSD(T) on a cluster": null, "HSE06-D3(BJ)": 3.63, "rev-vdW-DF2": 4.05, "RPBE": 2.95, "ωB97M-V": 3.72}, "agreement": "The slab's 4 methods with dispersion agree on the sign, and span 0.42 eV, or 12% of r²SCAN+rVV10's value. RPBE, without dispersion, has the same sign as r²SCAN+rVV10.", "zero_point_term_to_add_eV": {"r²SCAN+rVV10": -0.09}}, {"quantity": "reaction energy to the lowest product found", "definition": "The same equation's energy, to the lowest product found, which DFT relaxed from a form that this or a like step had reached. This case's series take this value. In it O99 is bonded to Si79 and Ru101; Ru101 is bonded to O99, O98, O96 and O92. Its total moment in r²SCAN+rVV10 is 2.0 μB, unlike that of the surface after the step.", "eV": {"r²SCAN+rVV10": 3.14, "HSE06-D3(BJ)": 3.19, "rev-vdW-DF2": 3.38, "RPBE": 2.73, "ωB97M-V": 3.04}, "agreement": "The slab's 4 methods with dispersion agree on the sign, and span 0.34 eV, or 11% of r²SCAN+rVV10's value. RPBE, without dispersion, has the same sign as r²SCAN+rVV10."}, {"quantity": "reaction energy before anything leaves", "definition": "The energy of the path's end less that of the surface before the step.", "eV": {"r²SCAN+rVV10": 0.74, "CCSD(T) on a cluster": null, "HSE06-D3(BJ)": 0.97, "rev-vdW-DF2": 0.71, "RPBE": 0.95, "ωB97M-V": 1.04}, "agreement": "The slab's 4 methods with dispersion agree on the sign, and span 0.33 eV, or 45% of r²SCAN+rVV10's value. RPBE, without dispersion, has the same sign as r²SCAN+rVV10.", "zero_point_term_to_add_eV": {"r²SCAN+rVV10": -0.04}}, {"quantity": "desorption energy of what leaves", "definition": "The energy of the products apart less that of the path's end. It includes the surface's relaxation afterwards, and no barrier to it was searched for.", "eV": {"r²SCAN+rVV10": 2.89, "CCSD(T) on a cluster": null, "HSE06-D3(BJ)": 2.67, "rev-vdW-DF2": 3.34, "RPBE": 2.0, "ωB97M-V": 2.68}, "agreement": "The slab's 4 methods with dispersion agree on the sign, and span 0.67 eV, or 23% of r²SCAN+rVV10's value. RPBE, without dispersion, has the same sign as r²SCAN+rVV10.", "zero_point_term_to_add_eV": {"r²SCAN+rVV10": -0.04}}], "rate_constants": {"about": "log₁₀ of rates in s⁻¹ over one saddle at one site, by harmonic transition-state theory. Each takes its method's energies, and r²SCAN+rVV10's quantum vibrations of the atoms that the zero-point terms cover, with those under 50 cm⁻¹ raised to that. The spread is that of the methods with dispersion. It isn't the whole error, since tunnelling, other paths, anharmonic motion and the other atoms' entropy are left out. None is given where a barrier is too low for the theory, or from a molecule that the method binds by under 3kT. They haven't been checked against measurements, and aren't rates of growth or etching.", "tables": [{"of": "From the surface before the step over the saddle. The products lie above this saddle, so the whole step can be far slower.", "rates": [{"celsius": 100, "log10_per_second": {"r²SCAN+rVV10": 0.3, "HSE06-D3(BJ)": -3.0, "rev-vdW-DF2": 1.2, "RPBE": -2.4, "ωB97M-V": -4.3}, "spread_in_decades": 5.5}, {"celsius": 200, "log10_per_second": {"r²SCAN+rVV10": 2.9, "HSE06-D3(BJ)": 0.3, "rev-vdW-DF2": 3.7, "RPBE": 0.8, "ωB97M-V": -0.6}, "spread_in_decades": 4.3}, {"celsius": 300, "log10_per_second": {"r²SCAN+rVV10": 4.7, "HSE06-D3(BJ)": 2.5, "rev-vdW-DF2": 5.3, "RPBE": 2.9, "ωB97M-V": 1.7}, "spread_in_decades": 3.6}, {"celsius": 400, "log10_per_second": {"r²SCAN+rVV10": 5.9, "HSE06-D3(BJ)": 4.1, "rev-vdW-DF2": 6.4, "RPBE": 4.4, "ωB97M-V": 3.4}, "spread_in_decades": 3.0}]}, {"of": "Backwards from the path's end over the saddle. The molecule can desorb instead, so this doesn't rank gases by how readily they react.", "rates": [{"celsius": 100, "log10_per_second": {"r²SCAN+rVV10": 10.1, "HSE06-D3(BJ)": 9.8, "rev-vdW-DF2": 10.6, "RPBE": 10.2, "ωB97M-V": 9.6}, "spread_in_decades": 1.0}, {"celsius": 200, "log10_per_second": {"r²SCAN+rVV10": 10.8, "HSE06-D3(BJ)": 10.6, "rev-vdW-DF2": 11.2, "RPBE": 10.9, "ωB97M-V": 10.4}, "spread_in_decades": 0.8}, {"celsius": 300, "log10_per_second": {"r²SCAN+rVV10": 11.3, "HSE06-D3(BJ)": 11.1, "rev-vdW-DF2": 11.6, "RPBE": 11.4, "ωB97M-V": 10.9}, "spread_in_decades": 0.7}, {"celsius": 400, "log10_per_second": {"r²SCAN+rVV10": 11.6, "HSE06-D3(BJ)": 11.5, "rev-vdW-DF2": 11.9, "RPBE": 11.7, "ωB97M-V": 11.3}, "spread_in_decades": 0.6}]}]}, "notes": ["CCSD(T) on a cluster gave no energy for the surface before the step, the saddle, the path's end and the surface after the step. Its T₁ diagnostic of 0.025 is too large for one reference to be trusted."], "states": {"about": "All of these are r²SCAN+rVV10's, unless a key names another method. An atom's number is its place in the cell, and a bonded neighbour is any atom within about 1.3 times the sum of the covalent radii, which at a saddle can be a mere contact. Energies count from the surface before the step, with any arriving gas far away. An imaginary wavenumber is from DFT's curvature along a direction that the optimiser's model gave, so its size is a lower limit. Atoms' moments are Hirshfeld's. A slab's gap and edges are those of the whole thin slab at its k-points, surface states and underside included, so they aren't the material's own. Where a molecule has no bound empty level, its LUMO is a state of its box. The dipole is the whole cell's, and is positive where its positive end is on top.", "in_order": [{"state": "the surface before the step", "is": "a minimum", "energy_eV": 0.0, "lengths_Å": {"H95–C102": 5.2, "Ru101–O94": 3.64, "O94–H95": 0.97, "Ru101–C102": 2.1, "Ru101–C103": 2.11, "Ru101–C104": 2.09, "Ru101–C105": 2.09, "Ru101–C106": 2.14}, "bonded_neighbours_Å": {"O94": "H95 0.97, Si72 1.59", "H95": "O94 0.97", "Ru101": "O98 2.08, O96 2.16, C104 2.09, C105 2.09, C102 2.10, C103 2.11, C106 2.14", "C102": "H107 1.08, C106 1.43, C103 1.44, Ru101 2.10", "C103": "H108 1.08, C104 1.43, C102 1.44, Ru101 2.11", "C104": "H109 1.08, C103 1.43, C105 1.44, Ru101 2.09", "C105": "H110 1.08, C106 1.43, C104 1.44, Ru101 2.09", "C106": "H111 1.08, C105 1.43, C102 1.43, Ru101 2.14"}, "bader_charges_e": {"O94": -1.5, "H95": 0.66, "Ru101": 0.85, "C102": -0.1, "C103": -0.11, "C104": -0.09, "C105": -0.09, "C106": -0.1}, "gap_eV": {"r²SCAN+rVV10": 2.54, "HSE06-D3(BJ)": 3.88}, "band_edges_from_the_vacuum_eV": {"r²SCAN+rVV10": {"highest_filled": -4.99, "lowest_empty": -2.45}, "HSE06-D3(BJ)": {"highest_filled": -5.77, "lowest_empty": -1.88}}, "dipole_e_Å": -0.34}, {"state": "the path's start", "is": "a minimum", "energy_eV": 0.02, "lengths_Å": {"H95–C102": 3.1, "Ru101–O94": 2.25, "O94–H95": 0.96, "Ru101–C102": 2.13, "Ru101–C103": 2.1, "Ru101–C104": 2.1, "Ru101–C105": 2.08, "Ru101–C106": 2.08}, "other_bonds_since_the_reactants": "O96–Ru101 parted"}, {"state": "the saddle", "is": "a saddle", "energy_eV": 1.03, "lengths_Å": {"H95–C102": 1.98, "Ru101–O94": 2.1, "O94–H95": 1.5, "Ru101–C102": 2.16, "Ru101–C103": 2.13, "Ru101–C104": 2.13, "Ru101–C105": 2.12, "Ru101–C106": 2.1}, "angles_deg": {"O94–H95–C102": 160, "Ru101–C102–H95": 45, "H95–O94–Ru101": 49, "C102–Ru101–O94": 107, "C103–Ru101–O94": 124, "C104–Ru101–O94": 162, "C105–Ru101–O94": 155, "C106–Ru101–O94": 119}, "imaginary_wavenumber_per_cm": 737, "bonded_neighbours_Å": {"O94": "Si72 1.60, Ru101 2.10", "H95": "Ru101 1.58", "Ru101": "H95 1.58, O98 2.03, O94 2.10, C106 2.10, C105 2.12, C103 2.13, C104 2.13, C102 2.16", "C102": "H107 1.08, C103 1.43, C106 1.44, Ru101 2.16", "C103": "H108 1.08, C102 1.43, C104 1.44, Ru101 2.13", "C104": "H109 1.08, C105 1.42, C103 1.44, Ru101 2.13", "C105": "H110 1.08, C104 1.42, C106 1.44, Ru101 2.12", "C106": "H111 1.08, C105 1.44, C102 1.44, Ru101 2.10"}, "bader_charges_e": {"O94": -1.39, "H95": 0.22, "Ru101": 0.96, "C102": -0.07, "C103": -0.07, "C104": -0.09, "C105": -0.08, "C106": -0.07}, "gap_eV": {"r²SCAN+rVV10": 2.71, "HSE06-D3(BJ)": 4.07}, "dipole_e_Å": -0.23, "other_bonds_since_the_reactants": "H95–Ru101 formed, and O96–Ru101 parted"}, {"state": "the path's end", "is": "a minimum", "energy_eV": 0.74, "lengths_Å": {"H95–C102": 1.26, "Ru101–O94": 1.98, "O94–H95": 2.33, "Ru101–C102": 2.15, "Ru101–C103": 2.12, "Ru101–C104": 2.19, "Ru101–C105": 2.14, "Ru101–C106": 2.09}, "bonded_neighbours_Å": {"O94": "Si72 1.59, Ru101 1.98", "H95": "C102 1.26, Ru101 1.77", "Ru101": "H95 1.77, O94 1.98, O98 2.02, C106 2.09, C103 2.12, C105 2.14, C102 2.15, C104 2.19", "C102": "H107 1.09, H95 1.26, C106 1.47, C103 1.48, Ru101 2.15", "C103": "H108 1.08, C104 1.41, C102 1.48, Ru101 2.12", "C104": "H109 1.08, C103 1.41, C105 1.42, Ru101 2.19", "C105": "H110 1.08, C104 1.42, C106 1.43, Ru101 2.14", "C106": "H111 1.08, C105 1.43, C102 1.47, Ru101 2.09"}, "bader_charges_e": {"O94": -1.44, "H95": 0.03, "Ru101": 1.11, "C102": -0.05, "C103": -0.09, "C104": -0.06, "C105": -0.06, "C106": -0.08}, "gap_eV": {"r²SCAN+rVV10": 2.28, "HSE06-D3(BJ)": 3.65}, "dipole_e_Å": -0.13, "other_bonds_since_the_reactants": "H95–Ru101 formed, and O96–Ru101 parted"}, {"state": "the surface after the step", "is": "a minimum", "lengths_Å": {"Ru101–O94": 1.95}, "bonded_neighbours_Å": {"O94": "Si72 1.61, Ru101 1.95", "Ru101": "O98 1.92, O94 1.95"}, "bader_charges_e": {"O94": -1.4, "Ru101": 1.17}, "moments_muB": {"cell": 4.0, "Ru101": 3.38, "O94": 0.23, "O98": 0.23}, "gap_eV": {"r²SCAN+rVV10": 1.71, "HSE06-D3(BJ)": 3.24}, "band_edges_from_the_vacuum_eV": {"r²SCAN+rVV10": {"highest_filled": -6.01, "lowest_empty": -4.3}, "HSE06-D3(BJ)": {"highest_filled": -7.06, "lowest_empty": -3.82}}, "dipole_e_Å": -0.51}, {"state": "the leaving gas", "is": "a molecule of C₅H₆", "lengths_Å": {"H95–C102": 1.1}, "bonded_neighbours_Å": {"H95": "C102 1.10", "C102": "H95 1.10, H107 1.10, C103 1.50, C106 1.50", "C103": "H108 1.08, C104 1.35, C102 1.50", "C104": "H109 1.08, C103 1.35, C105 1.46", "C105": "H110 1.08, C106 1.35, C104 1.46", "C106": "H111 1.08, C105 1.35, C102 1.50"}, "bader_charges_e": {"H95": 0.03, "C102": 0.02, "C103": -0.05, "C104": -0.04, "C105": -0.04, "C106": -0.05}, "homo_lumo_gap_eV": {"r²SCAN+rVV10": 4.15, "HSE06-D3(BJ)": 5.0}}]}, "structures": {"about": "Positions in Å of the reacting groups and the atoms that hold them, with the vacuum along +z. The slab is periodic in its plane, so two bonded atoms may be printed a cell apart. The minima and saddles are r²SCAN+rVV10's.", "the path's start": "Si72 8.57 5.80 14.57; O94 7.29 6.01 15.63; H95 6.82 6.84 15.58; O98 7.34 3.07 15.98; Ru101 5.73 4.41 15.91; C102 3.97 5.62 15.80; C103 3.91 4.72 16.91; C104 3.98 3.37 16.41; C105 4.13 3.45 14.99; C106 4.15 4.84 14.62; H107 3.94 6.70 15.86; H108 3.83 5.01 17.95; H109 3.95 2.47 17.00; H110 4.24 2.61 14.32; H111 4.28 5.22 13.62", "the saddle": "Si72 8.54 5.76 14.61; O94 7.38 5.88 15.70; H95 5.90 6.06 15.52; O98 7.23 3.10 15.97; Ru101 5.78 4.51 15.80; C102 3.96 5.65 15.51; C103 3.91 4.92 16.74; C104 4.00 3.52 16.43; C105 4.15 3.39 15.02; C106 4.17 4.71 14.45; H107 3.86 6.72 15.40; H108 3.82 5.35 17.72; H109 4.01 2.72 17.15; H110 4.30 2.47 14.48; H111 4.31 4.95 13.41", "the path's end": "Si72 8.53 5.73 14.60; O94 7.31 5.82 15.62; H95 5.03 6.13 16.05; O98 7.22 3.11 15.96; Ru101 5.81 4.55 15.90; C102 3.92 5.57 15.86; C103 3.95 4.53 16.92; C104 4.11 3.25 16.32; C105 4.27 3.43 14.92; C106 4.19 4.82 14.62; H107 3.34 6.48 15.91; H108 3.85 4.73 17.97; H109 4.19 2.31 16.85; H110 4.48 2.66 14.21; H111 4.28 5.27 13.64"}, "notes_on_the_results": {"doubts": ["The program warned of the electronic state or energy of the lowest product (changed spin).", "The total spin changes between the path's end and the products apart. The crossing between the spin states wasn't calculated, and may lie higher or slow the step.", "The step draws O98 and O94, which are to hold Ru101, from 4.8 to 3.8 Å apart. Its energies include any strain of that, and may be far lower at a closer pair."]}, "run_times": ["search for the lowest product with the learned potential PET-MAD and D3(BJ), 2 runs (111 to 122 atoms): 659 to 1,371 s each on 16 vCPUs (AMD EPYC).", "first guesses at the step's saddles with the learned potential PET-MAD and D3(BJ), 3 runs (111 to 122 atoms): 356 to 644 s each on 16 vCPUs (Intel Xeon).", "relaxations with a learned potential, and not DFT, 2 runs (100 to 111 atoms): 23 to 75 s each on one shared H100.", "checks of the proposed structures with the learned potential PET-MAD and D3(BJ), 3 runs (111 to 122 atoms): 84 to 176 s each on 8 vCPUs (AMD EPYC).", "r²SCAN+rVV10 relaxation in our DFT code, with the learned potential PET-MAD choosing the steps, 19 runs (100 to 111 atoms): 56 to 935 s each on 16 vCPUs (AMD EPYC, AMD EPYC 9755, Intel Xeon).", "r²SCAN+rVV10 single point in our DFT code, with a search for lower electronic states, 22 runs (100 to 111 atoms): 40 to 1,023 s each on 16 vCPUs (AMD EPYC, AMD EPYC 9755, Intel Xeon, Intel Xeon 6975P-C, Intel Xeon Platinum 8375C, Intel Xeon Platinum 8488C).", "r²SCAN+rVV10 relaxation of a molecule in our DFT code, with the learned potential PET-MAD choosing the steps, 3 runs (11 to 21 atoms): 20 to 47 s each on 8 vCPUs (AMD EPYC).", "r²SCAN+rVV10 single point of a molecule in our DFT code, with a search for lower electronic states, 3 runs (11 to 21 atoms): 36 to 227 s each on 8 vCPUs (AMD EPYC, Intel Xeon).", "search for the step's paths with the learned potential PET-MAD and D3(BJ) (111 atoms): 9,930 s on 16 vCPUs (AMD EPYC).", "searches for saddles and their ends with a learned potential, and not DFT, 3 runs (111 atoms): 19 to 644 s each on one shared H100.", "turning groups about their bonds, with no energies: 3 s on 4 vCPUs (AMD EPYC).", "r²SCAN+rVV10 search for saddles and their ends in our DFT code, with the learned potential PET-MAD choosing the steps (111 atoms): 1,810 s on 16 vCPUs (AMD EPYC).", "rev-vdW-DF2 single point in our DFT code, with a search for lower electronic states, 2 runs (100 to 111 atoms): 73 to 83 s each on 16 vCPUs (Intel Xeon, Intel Xeon 6975P-C).", "RPBE single point in our DFT code, with a search for lower electronic states, 2 runs (100 to 111 atoms): 36 to 86 s each on 16 vCPUs (AMD EPYC 9755, Intel Xeon 6975P-C).", "HSE06-D3(BJ) single point in our DFT code, with a search for lower electronic states (100 atoms): 25 s on one H100.", "ωB97M-V single point in our DFT code, with a search for lower electronic states (100 atoms): 64 s on one H100.", "rev-vdW-DF2 single point of a molecule in our DFT code, with a search for lower electronic states (11 atoms): 31 s on 8 vCPUs (AMD EPYC 9755).", "RPBE single point of a molecule in our DFT code, with a search for lower electronic states (11 atoms): 14 s on 8 vCPUs (AMD EPYC 9755).", "HSE06-D3(BJ) single point of a molecule in our DFT code, with a search for lower electronic states (11 atoms): 36 s on 8 vCPUs (AMD EPYC 9755).", "ωB97M-V single point of a molecule in our DFT code, with a search for lower electronic states (11 atoms): 122 s on 8 vCPUs (AMD EPYC 9755).", "HSE06-D3(BJ) single point in our DFT code, with a search for lower electronic states (111 atoms): 569 s on 16 vCPUs (Intel Xeon).", "ωB97M-V single point in our DFT code, with a search for lower electronic states (111 atoms): 4,426 s on 16 vCPUs (Intel Xeon).", "rev-vdW-DF2 single points on 3 structures in our DFT code, with a search for lower electronic states (111 atoms): 134 s on 16 vCPUs (AMD EPYC).", "RPBE single points on 3 structures in our DFT code, with a search for lower electronic states (111 atoms): 232 s on 16 vCPUs (Intel Xeon).", "HSE06-D3(BJ) single points on 3 structures in our DFT code, with a search for lower electronic states (111 atoms): 866 s on 16 vCPUs (AMD EPYC).", "ωB97M-V single points on 3 structures in our DFT code, with a search for lower electronic states (111 atoms): 7,641 s on 16 vCPUs (Intel Xeon).", "r²SCAN+rVV10 force constants by finite differences in our DFT code, 4 runs (100 to 111 atoms): 553 to 1,848 s each on 16 vCPUs (AMD EPYC, AMD EPYC 9755, Intel Xeon).", "r²SCAN+rVV10 force constants by finite differences in our DFT code (11 atoms): 438 s on 8 vCPUs (AMD EPYC 9755).", "single points of a molecule or a capped cluster in HSE06-D3(BJ), ωB97M-V, r²SCAN+rVV10, in a triple-zeta basis, in our DFT code, 4 runs (11 to 20 atoms): 11 to 85 s each on 8 vCPUs (AMD EPYC 9755).", "CCSD(T) of a molecule or a capped cluster in a triple-zeta basis, with MP2 in a quadruple-zeta one, in our DFT code, 3 runs (20 atoms): 161 to 256 s each on 32 vCPUs (AMD EPYC 9755, Intel Xeon).", "CCSD(T) of a molecule or a capped cluster in a triple-zeta basis, with MP2 in a quadruple-zeta one, in our DFT code (11 atoms): 67 s on 8 vCPUs (AMD EPYC 9755)."]}